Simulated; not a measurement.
{"formula": "Sr3OS2", "space_group": "P-3m1", "property": "refractive index and optical absorption", "method": {"name": "r²SCAN by independent particles, moved to HSE06's gap, without excitons, local fields, phonons or spin–orbit coupling", "program": "dft", "known_error": "In our tests on 54 crystals with direct gaps over 1.2 eV, it missed the refractive index measured below the gap by 3% on average, while Abbe numbers were about a quarter too high, and absorption near the edge was often only half the measured."}, "notes": ["The onsets share the error of HSE06's gap. In our tests on 150 semiconductors to which it gave 1 to 4 eV, HSE06 missed the measured gap by 0.3 eV on average, and was up to about 1 eV too narrow in ionic ones.", "The remaining notes are on the crystal's structure and ground state.", "The gap in r²SCAN is typically 20 to 30% too narrow, by our tests."], "values": {"refractive_index_at_long_wavelengths": 2.03, "electronic_permittivity": 4.12, "refractive_index_at_589_nm": 2.1, "refractive_index_at_589_nm_by_polarisation": {"across c": 2.09, "along c": 2.12}, "birefringence_at_long_wavelengths": 0.025, "birefringence_at_589_nm": 0.027, "abbe_number": 20, "onset_of_direct_absorption_at_1_per_μm_eV": 3.96, "onset_above_band_gap_eV": 0.49, "onset_of_direct_absorption_at_10_per_μm_eV": 4.21, "direct_absorption_at_589_nm_per_μm": 0, "efficiency_of_an_ideal_solar_cell_0.5_μm_thick_by_direct_absorption_percent": 0.0}, "structure": {"cell": {"a": 4.052, "c": 10.024}, "sites": [["Sr", "1a", 0, 0, 0], ["Sr", "2d", "1/3", "2/3", 0.361], ["O", "1b", 0, 0, 0.5], ["S", "2d", "1/3", "2/3", 0.8193]], "relaxed_in": "r²SCAN", "starting_structure": "a calculated one from the Open Quantum Materials Database"}, "ground_state": {"method": "r²SCAN", "program": "dft", "energy_above_hull_meV_per_atom": 103, "magnetic_order": "none"}, "notes_on_the_results": {"notes": ["Every transition is moved up by 0.65 eV, which makes the least direct gap 3.95 eV, as in HSE06. The band gap in HSE06 is 3.47 eV, and without phonons nothing is absorbed between the two.", "The transition across r²SCAN's least direct gap, at M, is allowed: its Kane energy 2|p|²/m is 1.77 eV, as a mean over polarisations (2.7 across c and 0.00 along c).", "Some polarisation reaches 1 per μm at 3.95 eV, and at 4.14 eV all of them do, a spread of 0.18 eV. By axis, it is first reached at 3.95 eV across c and 4.14 eV along c.", "Up to 11 eV, the mean ε₂, smoothed by 0.1 eV, has peaks of 4.2 at 5.9 eV and 5.7 at 8.5 eV."]}, "run_times": {"this_property": ["HSE06 single point (6 atoms, 72 k-points): 9 s on 16 vCPUs (AMD EPYC).", "r²SCAN single point with independent-particle optics (6 atoms, 144 k-points, 66 bands, k·p interpolation between the k-points): 33 s on 4 vCPUs (AMD EPYC).", "r²SCAN single point with independent-particle optics (6 atoms, 144 k-points, 1 k-point for the optics, 28 empty bands): 7 s on 4 vCPUs (AMD EPYC).", "Together these used 5.1 vCPU-minutes."]}}